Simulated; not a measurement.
{"formula": "NpTeCl", "space_group": "Pmmn", "property": "altermagnetism and spin splitting", "method": {"name": "r²SCAN+rVV10", "program": "dft", "known_error": "Its classing of a given order agreed with a second analysis for all 137 antiferromagnets in our tests, so it is as sure as the calculated order and structure."}, "notes": ["These values belong to the calculated collinear order, which may well not be the real one, and another order would have others.", "The values leave out spin–orbit coupling.", "The remaining notes are on the crystal's structure and ground state.", "A partly filled 5f shell has several states in r²SCAN, and a calculation can end in one that is up to 0.1 eV per atom above the lowest, with another gap and another ranking of the magnetic orders.", "The moments on neptunium are the spins alone, without the orbital moment, which opposes the spin and is usually as large or larger. The real moments on neptunium, and their order, may be quite different, or they may vanish.", "r²SCAN puts the filled 5f levels of neptunium too high and the empty ones too low, so the real gap may be much wider than r²SCAN's.", "With spin–orbit coupling a gap in r²SCAN+rVV10 is usually too narrow, so it needn't be nearer the real one than the gap without.", "r²SCAN+rVV10 can choose the wrong magnetic order, or give one to a crystal that really has none."], "caution": "The crystal's structure or ground state is in some doubt; see the notes after the results.", "values": {"is_altermagnet": false, "largest_spin_moment_within_a_sphere_μB": 3.68}, "structure": {"origin_choice": 2, "cell": {"a": 4.348, "b": 6.209, "c": 7.858}, "sites": [["Np", "2a", 0.25, 0.25, 0.1697], ["Te", "2b", 0.25, 0.75, 0.1239], ["Cl", "2b", 0.25, 0.75, 0.6138]], "relaxed_in": "r²SCAN+rVV10", "starting_structure": "a guess, made by putting other elements into a structure that a learned potential had relaxed, and scaling its cell"}, "ground_state": {"method": "r²SCAN+rVV10", "program": "dft", "energy_above_hull_meV_per_atom": 97, "magnetic_order": "antiferromagnetic", "kind_of_order_is_decided_in_this_method": false}, "notes_on_the_results": {"notes": ["In the calculated order, spins are opposed in all of the Np–Np pairs at 4.35 Å and in half at 4.63 Å. The real crystal's pattern can be another.", "It isn't an altermagnet, since a translation takes one spin's atoms to the other's, which makes the two spins' bands the same at every k-point. None of the orders that were searched is one.", "The remaining notes are on the crystal's structure and ground state.", "The crystal's relaxation moved far from the starting structure.", "In its magnetic order, a distortion strains the crystal by up to 0.5% and shifts atoms by up to 0.02 Å, which is averaged out in the structure that is given.", "Its orders lie further apart than couplings of spins could put them, mostly by their fillings of the 5f orbitals, so the order is in doubt."]}}